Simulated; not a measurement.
{"formula": "Y2Sc2Ge2C", "space_group": "I4/mmm", "property": "relaxed structure and formation energy", "method": {"name": "r²SCAN", "program": "dft", "known_error": "On alloys and other crystals with few anions or none in our tests, it missed measured formation enthalpies by 0.05 eV per atom and volumes by 1.5% on average. Its competing phases and elements may have used any of our builds. Put on one zero, their energies agreed within 0.13 meV per atom in nine of ten, but about one magnetic run in fifty ended in another state."}, "notes": ["A learned potential took the relaxation's first steps, and DFT finished it. No distortion of lower symmetry was looked for, except any that an order of spins or orbitals brings, so the crystal may be unstable against one.", "The hull is built from a list of measured and predicted phases of these elements, in the same method. Most of those were relaxed by a learned potential and then loosely by DFT, which in a few left the potential's cell as it was.", "In our tests the cohesive energies of 22 transition metals missed by 0.4 eV per atom on average, and a compound carries its elements' errors in proportion.", "The states at the Fermi level are averaged over about 0.1 eV.", "Our list of phases has no other structure of this formula, so none was compared."], "values": {"formation_energy_eV_per_atom": -1.006, "energy_above_hull_meV_per_atom": 0, "cohesive_energy_eV_per_atom": 5.53, "band_gap_eV": 0.0, "states_at_fermi_level_per_eV_per_atom": 0.06, "unenhanced_sommerfeld_coefficient_mJ_per_K2_per_mol_of_atoms": 0.13, "density_g_per_cm3": 4.86, "volume_Å3_per_atom": 20.75, "magnetic_order": "none", "dimensions_of_bonding": 3, "is_polar": false, "nearest_neighbours_Å": {"Sc–C": 2.2, "Y–C": 2.49, "Sc–Ge": 2.98}, "neighbours": {"Y": "1 C at 2.49 Å, 5 Ge (1 at 3.03 and 4 at 3.14 Å) and 4 Sc at 3.32 Å", "Sc": "2 C at 2.20 Å (180° apart), 4 Ge at 2.98 Å, 4 Sc at 3.11 Å and 4 Y at 3.32 Å", "Ge": "4 Sc at 2.98 Å and 5 Y (1 at 3.03 and 4 at 3.14 Å)", "C": "4 Sc at 2.20 Å and 2 Y at 2.49 Å [CSc₄Y₂ octahedron]"}, "lowest_mixture_of_other_formulas": [{"formula": "Y4Ge3", "space_group": "I-43d", "share_of_atoms": 0.5, "formation_energy_eV_per_atom": -1.013, "structure_is_by_analogy": true}, {"formula": "Sc3GeC", "space_group": "Pm-3m", "share_of_atoms": 0.357, "formation_energy_eV_per_atom": -0.851, "structure_is_by_analogy": true}, {"formula": "Sc15C19", "space_group": "P4/mnc", "share_of_atoms": 0.078, "formation_energy_eV_per_atom": -0.563, "structure_is_from": "the Materials Project"}, {"formula": "Sc4C3", "space_group": "I-43d", "share_of_atoms": 0.065, "formation_energy_eV_per_atom": -0.641, "structure_is_from": "the Materials Project"}], "energy_above_that_mixture_meV_per_atom": -110}, "structure": {"cell": {"a": 4.393, "c": 15.058}, "sites": [["Y", "4e", 0, 0, 0.1654], ["Sc", "4c", 0, 0.5, 0], ["Ge", "4e", 0, 0, 0.3666], ["C", "2a", 0, 0, 0]], "relaxed_in": "r²SCAN", "before_relaxation": {"source": "a calculated one from the Alexandria database", "space_group": "I4/mmm", "cell": {"a": 4.406, "c": 15.104}, "sites": [["Y", "4e", 0, 0, 0.1654], ["Sc", "4c", 0, 0.5, 0], ["Ge", "4e", 0, 0, 0.3668], ["C", "2a", 0, 0, 0]]}}, "notes_on_the_results": {"notes": ["The formation energy is relative to hcp Y (ferromagnetic in r²SCAN, unlike the real metal; the moments lower that metal by about 40 meV per Y atom), hcp Sc (ferromagnetic in r²SCAN, unlike the real metal; the moments lower that metal by about 40 meV per Sc atom), diamond Ge and graphite.", "The relaxed crystal is itself among the listed phases, one from Alexandria.", "No lower state came from starting with parallel spins.", "It has no gap, as the valence and conduction bands overlap, by at least 0.31 eV."]}, "run_times": {"relaxation_and_ground_state": ["The learned potential PET-MAD, first guess at the structure, which DFT may not use (7 atoms): 7 s on 4 vCPUs (AMD EPYC).", "r²SCAN single point, 5 runs (7 atoms): from 7 s (243 k-points, light settings) to 14 s (800 k-points) on 4 vCPUs (AMD EPYC), summing to 49 s.", "r²SCAN relaxation (7 atoms, 288 k-points, 6 steps): 17 s on 4 vCPUs (AMD EPYC).", "r²SCAN single point with band energies, 3 runs (7 atoms, 400 k-points): from 10 s (bands at 13 k-points) to 21 s (bands at 172 k-points) on 4 vCPUs (AMD EPYC), summing to 44 s.", "r²SCAN single point with band energies (7 atoms, 400 k-points, bands at 547 k-points): 9 s on 16 vCPUs (AMD EPYC).", "Together these used 10 vCPU-minutes."]}}